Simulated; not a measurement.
{"material": "amorphous Ga₂₇Si₁₉Sb₈Te₄₆", "nominal_atomic_percent": {"Ga": 27.0, "Sb": 8.0, "Si": 19.0, "Te": 46.0}, "how_its_cells_were_made": "A learned potential (a NEP) cooled 6 melts of about 100 atoms (starting temperature 1200 K) at 0.7 K/ps, under 0.3 GPa, and another, PET-MAD, annealed them. VASP, in r²SCAN+rVV10 without spin, then relaxed each glass's atoms and volume at 0 K. The melts were cooled under a load, which was chosen to bring six trial glasses near their measured densities. So fast a quench leaves more disorder than a real glass has, and the composition may really crystallise or unmix.", "cell": "Number 6 of 6. One cell's values scatter about the glass's.", "atoms_in_the_cell": {"Ga": 28, "Sb": 8, "Si": 19, "Te": 47}, "structure": {"method": "A learned potential's quench, last relaxed in r²SCAN+rVV10 by our DFT code.", "cubic_cell_side_angstrom": 14.654, "positions_angstrom": {"Ga": [[2.84, 6.05, 5.19], [4.4, 11.33, 6.28], [4.26, 12.76, 10.71], [2.76, 1.26, 8.88], [14.59, 2.39, 12.47], [5.82, 2.11, 11.27], [11.29, 0.71, 3.68], [12.0, 0.79, 10.02], [13.83, 6.97, 0.32], [11.28, 3.5, 8.0], [1.84, 8.68, 12.74], [9.69, 9.31, 5.95], [4.49, 13.81, 3.3], [6.35, 8.9, 2.12], [11.39, 9.07, 0.39], [8.76, 2.14, 0.52], [5.88, 5.16, 13.35], [2.9, 8.98, 3.2], [10.76, 5.21, 2.02], [6.33, 13.96, 13.83], [2.9, 4.93, 10.7], [13.88, 0.71, 6.59], [10.57, 7.14, 8.74], [11.93, 4.19, 5.73], [3.34, 1.86, 5.51], [12.42, 7.91, 7.19], [1.84, 0.86, 1.28], [5.87, 10.04, 13.19]], "Sb": [[0.78, 11.42, 9.63], [8.82, 0.63, 4.65], [9.9, 9.29, 10.12], [12.4, 9.89, 11.89], [9.09, 12.89, 2.96], [6.43, 12.97, 1.61], [8.23, 8.69, 13.16], [6.95, 6.2, 11.15]], "Si": [[5.04, 8.2, 3.98], [9.87, 14.3, 6.83], [12.13, 13.64, 6.48], [12.1, 11.81, 7.89], [2.48, 13.46, 12.23], [2.58, 12.39, 2.89], [4.5, 6.81, 10.57], [2.94, 3.63, 8.63], [4.2, 8.53, 12.22], [7.82, 7.5, 0.85], [5.03, 4.36, 7.94], [6.6, 8.17, 7.57], [4.82, 6.77, 8.23], [10.08, 10.67, 7.91], [1.32, 10.29, 14.45], [5.84, 9.47, 5.76], [5.36, 10.68, 0.83], [3.04, 10.63, 1.41], [7.53, 5.14, 0.42]], "Te": [[7.05, 3.28, 2.09], [3.61, 10.87, 8.95], [9.87, 4.41, 14.26], [4.01, 3.34, 12.7], [1.78, 3.85, 6.33], [13.67, 2.32, 8.67], [6.99, 3.86, 9.58], [0.4, 12.28, 13.11], [11.93, 7.31, 13.1], [0.2, 8.8, 10.61], [12.1, 12.8, 4.13], [0.46, 2.76, 0.31], [6.96, 9.62, 9.57], [1.31, 6.97, 3.34], [14.03, 10.24, 7.32], [9.81, 4.33, 4.24], [0.47, 13.66, 2.39], [13.36, 2.24, 4.45], [7.84, 10.34, 4.35], [2.68, 7.67, 7.26], [5.78, 2.59, 6.28], [5.5, 13.61, 5.69], [13.98, 9.5, 1.34], [13.28, 5.27, 2.15], [3.78, 1.71, 2.91], [5.16, 0.26, 9.44], [13.82, 5.81, 6.76], [10.49, 0.23, 1.1], [9.72, 1.36, 8.74], [5.32, 5.76, 4.48], [6.57, 12.23, 11.86], [3.67, 14.32, 14.24], [10.86, 4.99, 10.1], [0.28, 4.97, 11.4], [8.41, 12.54, 8.0], [11.97, 8.93, 4.81], [12.11, 1.64, 12.44], [9.84, 10.89, 14.06], [10.0, 7.75, 2.23], [1.85, 14.55, 6.71], [1.12, 0.5, 10.85], [2.12, 10.96, 4.97], [1.39, 6.19, 13.74], [8.68, 6.92, 6.78], [4.54, 7.2, 14.47], [12.34, 12.8, 10.21], [7.86, 1.17, 12.77]]}}, "density": {"method": "The volume that VASP's r²SCAN+rVV10 gave after the learned potential's quench.", "known_error": "It was about 4% under the measured density in 32 chalcogenide glasses and films.", "g_per_cm3": 4.99}, "thermal_conductivity": {"method": "Calculated by the harmonic theory of Allen and Feldman, in r²SCAN+rVV10 without spin, by our plane-wave PAW DFT code. That relaxed the cell's atoms again at its volume, to 0.003 eV/Å, and found its force constants by perturbation theory, at 420 eV and Γ. They were interpolated to 4×4×4 wavevectors. The long-ranged forces of the Born charges are left out in this cell, where the filled and empty levels at that k-point, which may be a defect's, lie within 0.5 eV, and the levels there are smeared by 0.05 eV. A mode's diffusivity sums its couplings to the others by the heat flux, and we gave that sum's delta function a Gaussian's standard deviation of 0.39 meV, which is four spacings of the lower half of the modes. The modes have Bose–Einstein statistics, and the structure is frozen at every temperature. Anharmonicity, the long free paths of sound waves, any electrons' heat and a film's interfaces are left out.", "known_error": "It usually reads low, and it failed its check on changes. For about 35 chalcogenide glasses and films at room temperature, it gave a median of about 0.75 of the measured value, and 0.6 to 1.15 for eight in ten. Most bulk selenides read about 0.7, as did Ge₂Sb₂Te₅, the best-measured film, while one laboratory's films and two Te-rich glasses mostly read high. It followed the changes among bulk Ge–Ga–Se glasses, but among like tellurides it did worse than assuming none. Other temperatures are unchecked, and many such glasses soften or crystallise below 600 K.", "at_300_k_w_per_m_k": 0.152, "along_x_y_and_z_at_300_k_w_per_m_k": [0.129, 0.17, 0.155], "by_temperature_w_per_m_k": {"100 K": 0.139, "150 K": 0.146, "200 K": 0.149, "250 K": 0.151, "300 K": 0.152, "400 K": 0.153, "500 K": 0.153, "600 K": 0.153}}, "run_times": ["r²SCAN+rVV10 relaxation, perturbation theory and Allen–Feldman sums in our DFT code (102 atoms): 3,323 s on 16 vCPUs (AMD EPYC)."]}